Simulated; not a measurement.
{"formula": "TlOsOCl4", "space_group": "C2/m", "property": "Mössbauer parameters", "of": {"nucleus": "189Os"}, "method": {"name": "r²SCAN+rVV10", "program": "dft", "known_error": "These runs use the DFT code's usual PAW data, as the ground state did."}, "notes": ["The parameters are for atoms at rest. Velocities are for the γ ray of 36.2 keV. The coupling is eQVzz, for the ground level's tabulated quadrupole moment Q of +860 mb (Stone, IAEA, INDC(NDS)-0833, 2021).", "The hyperfine field rests on the calculated magnetic order, leaves out its orbital and dipolar parts, which can be as large, and isn't given as a value. It has hardly been tested at this nucleus, and may be several times off.", "The isomer shift is against a source of ¹⁸⁹Ir, from the density at the nucleus by a straight line that is fitted to the measured shifts of 5 sites. So few sites, none of them in an alloy, make the known error itself unsure, and three of them are complex ions, which we calculated in salts of our own choice. We haven't compared this nucleus's calculated couplings with measured ones.", "Spin–orbit coupling is left out, which can move the gradients at and beside Tl and Os. In our tests it moved some heavy elements' by next to nothing, and Bi's in Bi₂Se₃ by over half.", "The gradients are those of the magnetic state, whose order, uneven filling of the orbitals or slight distortion can give a site a gradient or an asymmetry that the structure's symmetry forbids.", "The gradient at Os depends on how its open d shell is filled, which spin–orbit coupling, left out here, can change. In our tests on four salts of Fe with nearly degenerate d orbitals, the splittings were mostly 1.6 to 3 times too large.", "The remaining notes are on the crystal's structure and ground state.", "The ground state's two gaps alone don't show whether spin–orbit coupling has inverted the bands.", "Without a U, the gap in r²SCAN+rVV10 of a compound with moments on an open d shell can be several times too narrow.", "The magnetic orders were compared without spin–orbit coupling, which is strong on Os, and can change which is lowest.", "r²SCAN+rVV10 can choose the wrong magnetic order, or give one to a crystal that really has none."], "caution": "The crystal's structure or ground state is in some doubt; see the notes after the results.", "values": {"sites": {"Os": {"isomer_shift_mm_per_s": 0.22, "quadrupole_coupling_mm_per_s": -26.17, "Vzz_1e21_V_per_m2": -36.7, "asymmetry": 0.13, "Vzz_axis": "along b (towards a neighbouring O)", "contact_hyperfine_field_T": null}}}, "structure": {"cell": {"a": 11.926, "b": 3.726, "c": 7.319, "beta": 108.94}, "sites": [["Tl", "2a", 0, 0, 0], ["Os", "2d", 0, 0.5, 0.5], ["O", "2c", 0, 0, 0.5], ["Cl", "4i", 0.3509, 0, 0.1975], ["Cl", "4i", 0.3588, 0, 0.6577]], "relaxed_in": "r²SCAN+rVV10", "starting_structure": "a guess, made by putting other elements into another crystal's structure, and relaxing or resizing it with learned potentials"}, "ground_state": {"method": "r²SCAN+rVV10", "program": "dft", "energy_above_hull_meV_per_atom": 0, "magnetic_order": "antiferromagnetic"}, "notes_on_the_results": {"notes": ["At Os the calculation gives a contact hyperfine field of size 51.7 T.", "By Löwdin's projections in the DFT code, Os's d orbitals hold 6.08 electrons, and dxy + dx²−y² − (dxz + dyz)/2 − dz² is +0.21, with z along the axis of Vzz. These counts move charge from anions to cations, so they compare only between sites with like neighbours, and to about 0.03 electron. A positive imbalance makes Vzz more positive, but uneven p orbitals, which aren't counted, often outweigh it.", "The remaining notes are on the crystal's structure and ground state.", "Against the structure on which the magnetic orders were first compared, the lowest one's relaxation strains the crystal by up to 1.2%."]}, "run_times": {"this_property": ["r²SCAN+rVV10 single point with electric field gradients (14 atoms, 144 k-points, spin-polarised): 19 s on 16 vCPUs (Intel Xeon).", "r²SCAN+rVV10 single point (14 atoms, 144 k-points, spin-polarised): 47 s on 16 vCPUs (Intel Xeon).", "Together these used 18 vCPU-minutes."]}}